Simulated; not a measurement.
{"formula": "C15H15F3O", "space_group": "P2_1", "property": "Bader charges", "method": {"name": "r²SCAN+rVV10, with Bader's analysis of an all-electron density by linearised augmented plane waves (LAPW), on the structure that was relaxed by PAW", "program": "dft", "known_error": "We give no figure for the error by LAPW, which is used since the crystal has a C–C bond under 1.3 Å. How the electrons of a short C–C bond, triple or double, are divided between its two carbons is sensitive to the method and the basis, so those carbons' own charges are less sure than an element's mean."}, "notes": ["Sites are numbered by element in the order of the structure's list, and are given only where an element's atoms differ by 0.05 e or more.", "A Bader charge is not an oxidation state: in a salt it's usually smaller, and in an alloy it also counts how the atoms share the space.", "Our own script averages the atoms' charges, and gives any maximum of the density on a bond between two like atoms of a non-metal or metalloid to those atoms.", "The remaining notes are on the crystal's structure and ground state.", "In a crystal of molecules, the gap in r²SCAN+rVV10 was typically 35 to 45% narrower than by G₀W₀ in our tests."], "values": {"mean_charges_e": {"C": 0.17, "H": 0.04, "O": -1.12, "F": -0.68}, "charges_of_unlike_sites_e": {"C1": 0.49, "C2": -0.01, "C3": -0.04, "C4": -0.01, "C5": 0.0, "C6": 0.45, "C7": -0.02, "C8": 0.06, "C9": 0.03, "C10": 0.07, "C11": 0.06, "C12": 1.82, "C13": 0.12, "C14": -0.46, "C15": 0.03, "H1": 0.05, "H2": 0.03, "H3": 0.02, "H4": 0.05, "H5": 0.07, "H6": 0.0, "H7": -0.01, "H8": 0.01, "H9": 0.03, "H10": 0.02, "H11": 0.02, "H12": 0.02, "H13": 0.05, "H14": 0.04, "H15": 0.19}, "mean_basin_volumes_Å3": {"C": 9.7, "H": 6.6, "O": 14.3, "F": 15.4}}, "structure": {"cell": {"a": 10.395, "b": 5.326, "c": 12.248, "beta": 113.19}, "sites": [["C", "2a", 0.0057, -0.0013, 0.2225], ["C", "2a", 0.0059, 0.3414, 0.3508], ["C", "2a", 0.0503, 0.7235, 0.7586], ["C", "2a", 0.1191, 0.8868, 0.3107], ["C", "2a", 0.1223, 0.2356, 0.442], ["C", "2a", 0.1486, 0.6103, 0.9617], ["C", "2a", 0.176, 0.0096, 0.4201], ["C", "2a", 0.1714, 0.7926, 0.8718], ["C", "2a", 0.1891, 0.3648, 0.5598], ["C", "2a", 0.2376, 0.3115, 0.1361], ["C", "2a", 0.2753, 0.5, 0.06], ["C", "2a", 0.3099, 0.765, 0.8591], ["C", "2a", 0.3677, 0.2293, 0.2441], ["C", "2a", 0.4245, 0.4328, 0.3282], ["C", "2a", 0.4665, 0.6063, 0.3963], ["H", "2a", 0.0386, 1.0152, 0.6339], ["H", "2a", 0.0835, 0.709, 0], ["H", "2a", 0.1116, 0.4164, 0.5956], ["H", "2a", 0.1639, 0.7132, 0.2959], ["H", "2a", 0.1669, 0.9881, 0.8974], ["H", "2a", 0.1607, 0.3911, 0.167], ["H", "2a", 0.1891, 0.1448, 0.0839], ["H", "2a", 0.24, 0.5396, 0.5517], ["H", "2a", 0.2668, 0.929, 0.4903], ["H", "2a", 0.2683, 0.2466, 0.6243], ["H", "2a", 0.3349, 0.6546, 0.1162], ["H", "2a", 0.3438, 0.4098, 0.0234], ["H", "2a", 0.3407, 0.0727, 0.2888], ["H", "2a", 0.4481, 0.1597, 0.2147], ["H", "2a", 0.5056, 0.7559, 0.4589], ["O", "2a", 0.0617, 0.4065, 0.8899], ["F", "2a", 0.3153, 0.9138, 0.772], ["F", "2a", 0.3343, 0.5287, 0.8327], ["F", "2a", 0.4187, 0.8322, 0.9594]], "relaxed_in": "r²SCAN+rVV10", "starting_structure": "a measured one from the Crystallography Open Database"}, "ground_state": {"method": "r²SCAN+rVV10", "program": "dft", "energy_above_hull_meV_per_atom": 232, "magnetic_order": "none"}, "notes_on_the_results": {"notes": ["The basins leave out 2% of the cell, where the density is under 0.001 electrons per bohr³.", "The remaining notes are on the crystal's structure and ground state.", "Its volume ends 8% smaller than in the measured structure from which it began. The calculation leaves out thermal and zero-point expansion."]}, "run_times": {"this_property": ["r²SCAN+rVV10 all-electron LAPW single point with Bader charges (68 atoms, 60 k-points): 7.9 min on 16 vCPUs (Intel Xeon)."]}}